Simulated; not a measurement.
{"formula": "Y12Ni6P", "space_group": "Im-3", "property": "plasma frequency and Fermi velocity", "method": {"name": "r²SCAN", "program": "The DFT code and BoltzTraP2 26.3.1", "known_error": "In our tests on 28 metals, its plasma frequencies missed the measured ones by 13% in the median and were mostly too high, most of all in the magnets Fe and FeSn, at 1.7 and 2.6 times the measured."}, "notes": ["BoltzTraP2 interpolated the bands from 518 irreducible k-points. The sums over the Fermi surface are at 300 K, without spin–orbit coupling. The plasma frequency is Drude's, unscreened. All electrons are taken to have one mean free path λ, which isn't calculated. Correlations that make electrons heavier are left out."], "values": {"plasma_frequency_eV": 1.56, "rms_fermi_velocity_1e5_m_per_s": 1.41, "resistivity_times_mean_free_path_1e-16_ohm_m2": 31.0}, "structure": {"cell": {"a": 9.646}, "sites": [["Y", "24g", 0, 0.1874, 0.3036], ["Ni", "12e", 0.1246, 0, 0.5], ["P", "2a", 0, 0, 0]], "relaxed_in": "r²SCAN", "starting_structure": "a calculated one from the Alexandria database"}, "ground_state": {"method": "r²SCAN", "program": "dft", "energy_above_hull_meV_per_atom": 82, "magnetic_order": "none"}, "notes_on_the_results": {"notes": ["On their own k-mesh, these sums have 1.11 states per eV and atom at the Fermi level."]}, "run_times": {"this_property": ["r²SCAN single point with band energies, 9 runs (19 atoms, 5×5×5 k-mesh): from 8 s (bands at 18 k-points) to 81 s (bands at 518 k-points) on 16 vCPUs (Intel Xeon), summing to 6.2 min.", "BoltzTraP2, band interpolation and Boltzmann transport, 5 runs (19 atoms, 10 bands): from 2 s (18 irreducible k-points) to 7 s (518 irreducible k-points) on 4 vCPUs (AMD EPYC), summing to 18 s.", "Together these used 1.7 vCPU-hours."]}}